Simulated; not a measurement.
{"formula": "CaLa2GaO", "space_group": "P4/mmm", "property": "electric field gradients and quadrupole couplings", "method": {"name": "r²SCAN", "program": "dft", "known_error": "In our tests on 74 crystals, 83 quadrupole couplings of various elements lay typically 10% from the measured ones, and within 25% four times in five, though small ones can be far off."}, "notes": ["The gradients are for atoms at rest. Vzz is the tensor's principal value of largest size. A coupling is the size of eQVzz/h, for the isotope's tabulated quadrupole moment Q (Stone, IAEA, INDC(NDS)-0833, 2021)."], "caution": "Some of these results are doubtful; see the notes after them.", "structure": {"cell": {"a": 5.03, "c": 4.755}, "sites": [["Ca", "1a", 0, 0, 0], ["La", "2e", 0, 0.5, 0.5], ["Ga", "1c", 0.5, 0.5, 0], ["O", "1b", 0, 0, 0.5]], "relaxed_in": "r²SCAN", "starting_structure": "a calculated one from the Alexandria database"}, "values": {"sites": {"Ca": {"Vzz_1e21_V_per_m2": -3.52, "asymmetry": 0.0, "isotope": "43Ca", "quadrupole_coupling_size_MHz": 3.48, "highest_NQR_line_MHz": 0.745}, "La": {"Vzz_1e21_V_per_m2": -9.22, "asymmetry": 0.17, "isotope": "139La", "quadrupole_coupling_size_MHz": 45.9, "highest_NQR_line_MHz": 9.81}, "Ga": {"Vzz_1e21_V_per_m2": -1.82, "asymmetry": 0.0, "Vzz_axis": "along c", "isotope": "69Ga", "quadrupole_coupling_size_MHz": 7.54, "highest_NQR_line_MHz": 3.77}, "O": {"Vzz_1e21_V_per_m2": 1.17, "asymmetry": 0.0, "isotope": "17O", "quadrupole_coupling_size_MHz": 0.724, "highest_NQR_line_MHz": 0.217}}}, "ground_state": {"method": "r²SCAN", "program": "dft", "energy_above_hull_meV_per_atom": 74, "magnetic_order": "none"}, "notes_on_the_results": {"notes": ["By Löwdin's projections, Ga's p orbital along the axis of Vzz holds 0.82 electrons, and the two across it 0.86 each on average. These counts move charge from anions to cations, so they compare only between sites with like neighbours, and to about 0.03 electron. In our tests an imbalance of under 0.2 electron followed the gradient poorly.", "At Ca, La and O, a coarser mesh of k-points may change the gradient by up to a quarter, or by 0.04 × 10²¹ V/m² where it is small."]}, "run_times": {"this_property": ["r²SCAN single point with electric field gradients, 2 runs (5 atoms): 16 s (1,458 k-points) and 27 s (3,072 k-points) on 4 vCPUs (AMD EPYC).", "r²SCAN single point (5 atoms, 686 k-points): 11 s on 4 vCPUs (AMD EPYC).", "Together these used 3.6 vCPU-minutes."]}}